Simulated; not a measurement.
{"formula": "Al", "space_group": "Fm-3m", "property": "sound speeds, the Debye temperature, and rough estimates of the thermal conductivity", "method": {"name": "Christoffel's equation for sound, starting from the crystal as relaxed in PBEsol", "program": "dft", "run_in": "PBEsol", "by_quantity": ["Debye temperature, longitudinal speed of sound, transverse speed of sound: PBEsol, from the elastic constants"], "in_general": "The elastic constants, from strained cells in the ground state's own method, give the speeds and the Debye temperature. Cahill's model gives the conductivity of a glass, and Slack's formula a rough one for the crystal, with no scattering calculated and the anharmonicity guessed from Poisson's ratio. In our test on 51 measured crystals, with r²SCAN's elastic constants, Slack's was typically off by a factor of 2.6, either way. The ground state's own program gives the stresses. Our own scripts fit the elastic constants to them, and apply the published formulas."}, "structure": {"cell": {"a": 4.015}, "sites": [["Al", "4a", 0, 0, 0]], "relaxed_in": "PBEsol", "starting_structure": "a measured one from the Crystallography Open Database"}, "values": {"longitudinal_sound_speed_of_a_polycrystal_in_km/s": 6.78, "shear_sound_speed_of_a_polycrystal_in_km/s": 3.46, "Debye_mean_of_the_sound_speeds_in_km/s": 3.87, "highest_sound_speed_in_any_direction_in_km/s": 6.92, "lowest_sound_speed_in_any_direction_in_km/s": 3.19, "acoustic_impedance_of_a_polycrystal_in_MRayl": 18.8, "Debye_temperature_from_the_elastic_constants_in_K": 456, "least_lattice_thermal_conductivity_at_300_K_by_Cahill's_model_in_W/(m_K)": 1.01, "lattice_thermal_conductivity_at_300_K_by_Slack's_formula_in_W/(m_K)": null}, "notes_on_the_results": {"notes": ["Sound, from the elastic constants by the DFT code's PBEsol: in a polycrystal 6.78 km/s lengthwise and 3.46 in shear, from a bulk modulus of 83.2 GPa, a shear modulus of 33.1 GPa and a density of 2.77 g/cm³. Its acoustic impedance is 18.8 MRayl.", "The three waves' speeds in km/s are 6.60, 3.65 and 3.65 along a. Over all directions they range from 3.19 to 6.92.", "Debye temperature: 456 K, from a mean speed of 3.87 km/s, which is over the single crystal's directions and weights the slowest waves most.", "Cahill's model gives 1.01 W/(m K) at 300 K for the conductivity that its lattice would have as a glass, which is roughly the least that it could have.", "In PBEsol it is a metal, whose electrons carry and scatter heat, so Slack's estimate is left out."]}, "run_times": {"this_calculation": ["PBEsol relaxation in a fixed cell for the elastic constants, 2 runs (1 atom, 29×29×29 k-mesh, 1 step): 5 s each on 4 vCPUs (AMD EPYC)."]}}